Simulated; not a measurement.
{"formula": "ScCu2Zn9", "space_group": "P6/mmm", "property": "orbital make-up of the electronic states", "method": {"name": "r²SCAN, with Löwdin's projections of the states", "program": "our DFT code", "known_error": "In our tests on 61 crystals, our DFT code and VASP agreed within 0.05 eV on a centre and 1 point on a share nine times in ten, but another choice of orbitals often changes a share by 10 to 60% of itself, and typically moves a centre by 0.1 eV, or by 0.3 for an early metal's d and 0.7 for a metal's p."}, "notes": ["Our DFT code projects the states on free atoms' orbitals, made orthogonal by Löwdin's method, and our own script averages over energy, so counts and shares are approximate.", "A shell's centre is the mean energy of the middle 80% of its filled states, over all its element's atoms, and its marks are the means around their 10% and 90% points. Its count includes its share of the bonds, so a formally empty shell has one too.", "In our tests against measurement (in arXiv:1505.05245 and arXiv:2007.11150), r²SCAN put the d states of Zn and Cd 1.6 to 3.2 eV too high.", "Energies are from the Fermi level, and states are counted down to −12 eV, or −17 for Sc 3d and Zn 3d. A shell may have gaps between its marks, so its centre is a mean and needn't be a level. Weight in a distant band can pull a mark far out, and the centre too.", "Densities of states are of both spins, and are converged to about 5%, except beside narrow peaks and in dips. Those at the Fermi level are averaged over about 0.1 eV, so beside a steep edge they take in its tail.", "The d shell of Sc is wide enough to take in part of the neighbours' states, so its weight in the filled states and at the Fermi level can be too high."], "caution": "Some of these results are doubtful; see the notes after them.", "structure": {"cell": {"a": 8.355, "c": 2.849}, "sites": [["Sc", "1a", 0, 0, 0], ["Cu", "2c", "1/3", "2/3", 0], ["Zn", "3f", 0.5, 0, 0], ["Zn", "6m", 0.1818, 0.3636, 0.5]], "relaxed_in": "r²SCAN", "starting_structure": "a calculated one from the Alexandria database"}, "values": {"filled_shells": {"Sc 3d": {"electrons_per_atom": 2.3, "centre_eV": -1.7, "lower_mark_eV": -5.3, "upper_mark_eV": -0.3}, "Cu 3d": {"electrons_per_atom": 9.8, "centre_eV": -3.55, "lower_mark_eV": -4.6, "upper_mark_eV": -2.8}, "Zn 3d": {"electrons_per_atom": 10.0, "centre_eV": -7.75, "lower_mark_eV": -8.4, "upper_mark_eV": -7.2}}, "states_at_the_fermi_level_per_eV_per_atom": 0.23, "mean_states_per_eV_per_atom_in_ranges_from_the_fermi_level": {"−1.5 to 0 eV": 0.31, "−0.3 to 0 eV": 0.24, "0 to 0.3 eV": 0.24, "0 to 1.5 eV": 0.29}, "shares_at_the_fermi_level_percent": {"Sc 3d": 28, "Cu 3d": 3, "Zn 3d": 2, "the rest": 67}, "states_at_the_fermi_level_per_eV_per_atom_of_its_element": {"Sc 3d": 0.78, "Cu 3d": 0.04, "Zn 3d": 0.005}}, "ground_state": {"method": "r²SCAN", "program": "our DFT code", "energy_above_hull_meV_per_atom": 60, "magnetic_order": "ferromagnetic"}, "notes_on_the_results": {"notes": ["Within 1.5 eV of the Fermi level the density of states, per eV and atom and averaged over about 0.1 eV, is highest (0.47) at the upper end of that range. Within 1.5 eV of the Fermi level it is lowest (0.22) at +0.55 eV.", "The rest of the states lies in shells that aren't named, such as most elements' outer s, or in no orbital, as between the atoms. At the Fermi level it is so large that the named shells are a poor description. Most metals' empty p shells aren't projected on, so their neighbours' counts and shares take in part of that weight.", "The remaining notes are on the crystal's structure and ground state.", "Another structure of this formula, one from Alexandria in space group I4_1/amd, lies 57 meV per atom below the crystal.", "DFT often gives a metal weak moments that the real one lacks, so this one's may not be real."]}, "run_times": {"this_property": ["Our DFT code, r²SCAN single point with density of states (12 atoms, 300 k-points, 1,863-point k-mesh for the density of states, spin-polarised): 40 s on 16 vCPUs (Intel Xeon)."]}}